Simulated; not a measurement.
{"formula": "Co3Pt", "space_group": "Pmmm", "property": "plasma frequency and Fermi velocity", "method": {"name": "r²SCAN", "program": "The DFT code and BoltzTraP2 26.3.1", "known_error": "In our tests on 28 metals, its plasma frequencies missed the measured ones by 13% in the median and were mostly too high, most of all in the magnets Fe and FeSn, at 1.7 and 2.6 times the measured."}, "notes": ["BoltzTraP2 interpolated the bands from 665 irreducible k-points. The sums over the Fermi surface are at 300 K, without spin–orbit coupling. The plasma frequency is Drude's, unscreened. All electrons are taken to have one mean free path λ, which isn't calculated. Correlations that make electrons heavier are left out.", "These are the figures of the magnetic order that is given, and can change much with that order.", "The remaining notes are on the crystal's structure and ground state.", "r²SCAN puts the magnetic metals Cr, Fe and Co too low in energy beside many of their compounds, so one that has been made can seem unstable, most of all where that element is among its competing phases.", "r²SCAN can give a metal moments that are too large, or that the real one lacks, and can choose the wrong order."], "caution": "The crystal's structure or ground state is in some doubt; see the notes after the results.", "values": {"plasma_frequency_eV": 6.35, "rms_fermi_velocity_1e5_m_per_s": 5.13, "resistivity_times_mean_free_path_1e-16_ohm_m2": 7.92, "lowest_plasma_frequency_eV": 5.82, "highest_plasma_frequency_eV": 6.9, "resistivity_times_mean_free_path_along_best_axis_1e-16_ohm_m2": 5.7, "resistivity_times_mean_free_path_along_worst_axis_1e-16_ohm_m2": 10.5, "spin_polarisation_of_current_percent": 44}, "structure": {"cell": {"a": 2.654, "b": 3.449, "c": 5.297}, "sites": [["Co", "1a", 0, 0, 0], ["Co", "2t", 0.5, 0.5, 0.2228], ["Pt", "1c", 0, 0, 0.5]], "relaxed_in": "r²SCAN", "starting_structure": "a calculated one from the Alexandria database"}, "ground_state": {"method": "r²SCAN", "program": "dft", "energy_above_hull_meV_per_atom": 62, "magnetic_order": "ferromagnetic"}, "notes_on_the_results": {"notes": ["The plasma frequency is 6.90 eV along a, 6.27 along b and 5.82 along c, with a root mean square of 6.35.", "The resistivity times λ is 5.70 × 10⁻¹⁶ Ω m² along a, 9.25 along b and 10.5 along c, with a harmonic mean of 7.92.", "The mean plasma frequency is 5.39 eV for the majority spin and 3.35 eV for the minority spin, which add in squares. In these sums the two spins have 0.11 and 0.60 states per eV and atom, with root-mean-square velocities of 11.0 and 2.95 × 10⁵ m/s. With one relaxation time, the current's spin polarisation is 44%, in favour of the majority spin.", "The remaining notes are on the crystal's structure and ground state.", "The crystal lies 62 meV per atom above another structure of this formula, one from the Materials Project in space group P6_3/mmc."]}, "run_times": {"this_property": ["r²SCAN single point with band energies, 3 runs (4 atoms, 4,212 k-points, spin-polarised): from 14 s (bands at 665 k-points) to 18 s (bands at 264 k-points) on 16 vCPUs, summing to 47 s.", "BoltzTraP2, band interpolation and Boltzmann transport, 2 runs (4 atoms): 30 s (12 bands, 264 irreducible k-points) and 35 s (13 bands, 665 irreducible k-points) on 4 vCPUs (AMD EPYC).", "Together these used 17 vCPU-minutes."]}}